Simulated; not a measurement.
{"formula": "Hf3TiZn2", "space_group": "P4mm", "property": "magnetic ground state among collinear orders", "method": {"name": "r²SCAN", "program": "dft", "known_error": "On metals with no moment on V to Ni or in an f shell in our tests, it told rightly whether a magnet has a net moment or is an antiferromagnet in 4 of 7, gave moments to 7 of 18 that have no magnetic order, and made weak magnets' moments several times too large. Its competing phases and elements may have used any of our builds. Put on one zero, their energies agreed within 0.13 meV per atom in nine of ten, but about one magnetic run in fifty ended in another state."}, "notes": ["The values leave out spin–orbit coupling."], "values": {"magnetic_order": "none", "kind_of_order_is_decided_in_this_method": true, "net_moment_μB_per_formula_unit": 0.0}, "structure": {"cell": {"a": 3.194, "c": 10.979}, "sites": [["Hf", "1a", 0, 0, 0], ["Hf", "1a", 0, 0, 0.3287], ["Hf", "1b", 0.5, 0.5, 0.5182], ["Ti", "1b", 0.5, 0.5, 0.8275], ["Zn", "1a", 0, 0, 0.6863], ["Zn", "1b", 0.5, 0.5, 0.1633]], "relaxed_in": "r²SCAN", "starting_structure": "a calculated one from the Open Quantum Materials Database"}, "ground_state": {"method": "r²SCAN", "program": "dft", "energy_above_hull_meV_per_atom": 10}, "notes_on_the_results": {"notes": ["No lower state came from starting with parallel or opposed spins."]}}